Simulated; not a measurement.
{"formula": "Cd5(BO3)3F", "space_group": "Cm", "property": "refractive index and optical absorption", "method": {"name": "r²SCAN by independent particles, moved to HSE06's gap, without excitons, local fields, phonons or spin–orbit coupling", "program": "dft", "known_error": "In our tests on 54 crystals with direct gaps over 1.2 eV, it missed the refractive index measured below the gap by 3% on average, while Abbe numbers were about a quarter too high, and absorption near the edge was often only half the measured."}, "notes": ["The onsets share the error of HSE06's gap. In our tests on 31 oxides and halides of Zn, Cd, Ga, In, Ge, Sn or Sb, HSE06's gap was nearly always narrower than the measured one, by 0.55 eV on average.", "The remaining notes are on the crystal's structure and ground state.", "The gap of an oxide of Zn, Cd, In or tetravalent Sn in r²SCAN is often half the real one."], "structure": {"cell": {"a": 8.039, "b": 15.888, "c": 3.431, "beta": 99.59}, "sites": [["Cd", "2a", 0, 0, 0], ["Cd", "4b", 0.1076, 0.3813, 0.2874], ["Cd", "4b", 0.2296, 0.1765, 0.6274], ["B", "2a", 0.3512, 0, 0.6775], ["B", "4b", 0.4106, 0.3032, 0.0453], ["O", "2a", 0.1794, 0, 0.5796], ["O", "4b", 0.0497, 0.1448, 0.0613], ["O", "4b", 0.2552, 0.3263, 0.8391], ["O", "4b", 0.4215, 0.2273, 0.2394], ["O", "4b", 0.4373, 0.0753, 0.7259], ["F", "2a", 0.7947, 0, 0.395]], "relaxed_in": "r²SCAN", "starting_structure": "a measured one from the Crystallography Open Database"}, "values": {"refractive_index_at_long_wavelengths": 1.8, "electronic_permittivity": 3.24, "refractive_index_at_589_nm": 1.83, "refractive_index_at_589_nm_by_polarisation": {"at 14° from c": 1.79, "along b": 1.83, "at 24° from a": 1.86}, "birefringence_at_long_wavelengths": 0.055, "birefringence_at_589_nm": 0.061, "abbe_number": 41, "onset_of_direct_absorption_at_1_per_μm_eV": 4.46, "onset_above_band_gap_eV": 1.07, "onset_of_direct_absorption_at_10_per_μm_eV": 5.51, "direct_absorption_at_589_nm_per_μm": 0, "efficiency_of_an_ideal_solar_cell_0.5_μm_thick_by_direct_absorption_percent": 0.1}, "ground_state": {"method": "r²SCAN", "program": "dft", "energy_above_hull_meV_per_atom": 1, "magnetic_order": "none"}, "notes_on_the_results": {"notes": ["Every transition is moved up by 1.13 eV, which makes the least direct gap 3.46 eV, as in HSE06. The band gap in HSE06 is 3.39 eV, and without phonons nothing is absorbed between the two.", "The transition across r²SCAN's least direct gap, at Γ, is weak: its Kane energy 2|p|²/m is 0.01 eV, as a mean over polarisations. The first transition at that point whose mean Kane energy is 1 eV or more lies 1.21 eV higher.", "Direct absorption that is under 1 per μm, but can still matter in a thick piece, begins at the least direct gap of 3.46 eV.", "Some polarisation reaches 1 per μm at 4.06 eV, and at 4.90 eV all of them do, a spread of 0.84 eV. The first polarisation lies along b and the last at 13° from c, 90° apart."]}, "run_times": {"this_property": ["HSE06 single point with band energies (18 atoms, 48 k-points, bands at 3 k-points): 33 s on 16 vCPUs (AMD EPYC).", "r²SCAN single point with independent-particle optics, 2 runs (18 atoms, 81 k-points): 34 s (1 k-point for the optics, 25 empty bands) and 19 min (50 empty bands) on 4 vCPUs.", "Together these used 87 vCPU-minutes."]}}